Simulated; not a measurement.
{"formula": "Ti3VMo4", "space_group": "Immm", "property": "orbital make-up of the electronic states", "method": {"name": "r²SCAN, with Löwdin's projections of the states", "program": "our DFT code", "known_error": "In our tests on 61 crystals, our DFT code and VASP agreed within 0.05 eV on a centre and 1 point on a share nine times in ten, but another choice of orbitals often changes a share by 10 to 60% of itself, and typically moves a centre by 0.1 eV, or by 0.3 for an early metal's d and 0.7 for a metal's p."}, "notes": ["Our DFT code projects the states on free atoms' orbitals, made orthogonal by Löwdin's method, and our own script averages over energy, so counts and shares are approximate.", "A shell's centre is the mean energy of the middle 80% of its filled states, over all its element's atoms, and its marks are the means around their 10% and 90% points. Its count includes its share of the bonds, so a formally empty shell has one too.", "Energies are from the Fermi level, and states are counted down to −17 eV. A shell may have gaps between its marks, so its centre is a mean and needn't be a level. Weight in a distant band can pull a mark far out, and the centre too.", "Densities of states are of both spins, and are converged to about 5%, except beside narrow peaks and in dips. Those at the Fermi level are averaged over about 0.1 eV, so beside a steep edge they take in its tail.", "The rest of the states lies in shells that aren't named, such as most elements' outer s, or in no orbital, as between the atoms. Most metals' empty p shells aren't projected on, so their neighbours' counts and shares take in part of that weight."], "values": {"filled_shells": {"Ti 3d": {"electrons_per_atom": 2.9, "centre_eV": -1.51, "lower_mark_eV": -3.3, "upper_mark_eV": -0.2}, "V 3d": {"electrons_per_atom": 3.9, "centre_eV": -1.53, "lower_mark_eV": -3.3, "upper_mark_eV": -0.2}, "Mo 4d": {"electrons_per_atom": 5.4, "centre_eV": -2.08, "lower_mark_eV": -3.6, "upper_mark_eV": -0.6}}, "states_at_the_fermi_level_per_eV_per_atom": 1.16, "mean_states_per_eV_per_atom_in_ranges_from_the_fermi_level": {"−1.5 to 0 eV": 1.3, "−0.3 to 0 eV": 1.13, "0 to 0.3 eV": 1.13, "0 to 1.5 eV": 0.7}, "shares_at_the_fermi_level_percent": {"Ti 3d": 41, "Mo 4d": 26, "V 3d": 18, "the rest": 15}, "states_at_the_fermi_level_per_eV_per_atom_of_its_element": {"Ti 3d": 1.27, "V 3d": 1.65, "Mo 4d": 0.61}}, "structure": {"cell": {"a": 3.14, "b": 4.623, "c": 17.035}, "sites": [["Ti", "2a", 0, 0, 0], ["Ti", "4i", 0, 0, 0.2492], ["V", "2c", 0.5, 0.5, 0], ["Mo", "4j", 0.5, 0, 0.1243], ["Mo", "4j", 0.5, 0, 0.3798]], "relaxed_in": "r²SCAN", "starting_structure": "a calculated one from the Alexandria database"}, "ground_state": {"method": "r²SCAN", "program": "our DFT code", "energy_above_hull_meV_per_atom": 57, "magnetic_order": "none"}, "notes_on_the_results": {"notes": ["Within 1.5 eV of the Fermi level the density of states, per eV and atom and averaged over about 0.1 eV, is highest (1.56) at −1.20 eV. It stays above half of that from −2.18 to +0.42 eV, which reaches beyond those 1.5 eV. Within 1.5 eV of the Fermi level it is lowest (0.47) at +0.75 eV."]}, "run_times": {"this_property": ["Our DFT code, r²SCAN single point with density of states (8 atoms, 12×12×12 k-mesh, 21×21×21 k-mesh for the density of states): 2.1 min on 16 vCPUs (Intel Xeon)."]}}